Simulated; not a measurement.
{"formula": "La3Mg4Sn4", "space_group": "Immm", "property": "Mössbauer parameters", "of": {"nucleus": "119Sn"}, "method": {"name": "r²SCAN", "program": "dft", "known_error": "In our tests its isomer shifts missed 27 measured ones by 0.12 mm/s on average, and its splittings were typically a quarter off, and too large for tin(II)."}, "notes": ["The parameters are for atoms at rest. Velocities are for the γ ray of 23.87 keV. The splitting has the sign of eQVzz, for the excited level's tabulated quadrupole moment Q of −132 mb (Stone, IAEA, INDC(NDS)-0833, 2021). A site's number counts its element's sites in the structure's order.", "The hyperfine field rests on the calculated magnetic order, leaves out its orbital and dipolar parts, and isn't given as a value. At Sb in Pd₂MnSb it was 15% too large (Phys. Rev. C 13, OSTI 7362589).", "The isomer shift is against CaSnO₃ or SnO₂, from the density at the nucleus by a straight line that is fitted to the measured shifts of 27 sites. How well it ranks similar crystals hasn't been tested.", "Spin–orbit coupling is left out, which can move the gradients at and beside Sn. In our tests it moved some heavy elements' by next to nothing, and Bi's in Bi₂Se₃ by over half.", "The gradients are those of the magnetic state, whose order, uneven filling of the orbitals or slight distortion can give a site a gradient or an asymmetry that the structure's symmetry forbids."], "caution": "The crystal's structure or ground state is in some doubt; see the notes after the results.", "structure": {"cell": {"a": 4.603, "b": 8.508, "c": 15.575}, "sites": [["La", "2a", 0, 0, 0], ["La", "4j", 0.5, 0, 0.3899], ["Mg", "8l", 0, 0.31, 0.3243], ["Sn", "4h", 0, 0.2183, 0.5], ["Sn", "4i", 0, 0, 0.2278]], "relaxed_in": "r²SCAN", "starting_structure": "a calculated one from the Alexandria database"}, "values": {"sites": {"Sn1": {"isomer_shift_mm_per_s": 1.83, "quadrupole_splitting_mm_per_s": 0.51, "Vzz_1e21_V_per_m2": -5.9, "asymmetry": 0.49, "Vzz_axis": "along a", "contact_hyperfine_field_T": null}, "Sn2": {"isomer_shift_mm_per_s": 1.84, "quadrupole_splitting_mm_per_s": -1.14, "Vzz_1e21_V_per_m2": 13.2, "asymmetry": 0.52, "Vzz_axis": "along b", "contact_hyperfine_field_T": null}}, "mean_isomer_shift_mm_per_s": 1.84}, "ground_state": {"method": "r²SCAN", "program": "dft", "energy_above_hull_meV_per_atom": 37, "magnetic_order": "ferromagnetic"}, "notes_on_the_results": {"notes": ["At Sn1 the calculation gives a contact hyperfine field of −1.1 T, counted as positive along the crystal's net spin moment.", "At Sn2 the calculation gives a contact hyperfine field of +23.4 T, counted as positive along the crystal's net spin moment.", "By Löwdin's projections, Sn1's valence shell holds 1.45 s and 3.47 p electrons, of which the p orbital along the axis of Vzz holds 1.14 electrons, and the two across it 1.16 each on average; Sn2's valence shell holds 1.59 s and 4.00 p electrons, of which the p orbital along the axis of Vzz holds 1.30 electrons, and the two across it 1.35 each on average. These counts move charge from anions to cations, so they compare only between sites with like neighbours, and to about 0.03 electron. In our tests an imbalance of under 0.2 electron followed the gradient poorly. In a few test crystals an s electron was worth about +3.6 mm/s of shift, and a p electron −0.4.", "The remaining notes are on the crystal's structure and ground state.", "DFT often gives a metal weak moments that the real one lacks, so this one's may not be real."]}, "run_times": {"this_property": ["r²SCAN single point with electric field gradients, 2 runs (11 atoms, spin-polarised): 43 s (288 k-points) and 74 s (648 k-points) on 16 vCPUs (AMD EPYC).", "r²SCAN single point (11 atoms, 288 k-points, spin-polarised): 59 s on 16 vCPUs (AMD EPYC).", "Together these used 47 vCPU-minutes."]}}